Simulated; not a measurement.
{"formula": "YPd2", "space_group": "P6/mmm", "property": "optical response and colour of a metal", "method": {"name": "r²SCAN", "program": "dft", "known_error": "In our tests on 21 metals, its reflectance near 633 nm missed the measured one by 4 percentage points in the median, but by 19 to 28 in copper, TiN and AuAl₂, and in an earlier test by 38 in VN."}, "notes": ["The spectrum is that of independent particles, without local fields or spin–orbit coupling. The free electrons' damping isn't calculated, but taken as 0.1 eV. The transitions between bands are smeared by 0.1 eV, and their lifetimes, which would smooth peaks and dips, are left out.", "A reflectance is a flat surface's at normal incidence, and the colour is that of its mirror reflection in daylight. They and ε are means over polarisations. The film is free-standing and has that mean ε, and the sunlight is AM1.5G. The sphere is far smaller than the wavelength, and a value for a range is a mean over photon energy.", "The lowest plasmon is taken as the first energy at which ε₁ rises through zero with an ε₂ under 2, or under 5 if that zero is sharp. The strongest peak of energy loss can lie far higher. Over 8 eV ε₁ often grazes zero, so the plasmon can be many eV wide, and another zero could have counted. Its energy hasn't been tested against measurement."], "caution": "The crystal's structure or ground state is in some doubt; see the notes after the results.", "structure": {"cell": {"a": 4.457, "c": 3.509}, "sites": [["Y", "1a", 0, 0, 0], ["Pd", "2d", "1/3", "2/3", 0.5]], "relaxed_in": "r²SCAN", "starting_structure": "a guess, made by putting other elements into a known structure and scaling its cell"}, "values": {"unscreened_plasma_energy_of_free_electrons_eV": 4.87, "least_unscreened_plasma_energy_over_polarisations_eV": 4.16, "polarisation_of_plasmon_and_onset": "across c", "lowest_plasmon_eV": 9.04, "interband_onset_eV": null, "reflectance_percent": {"450 nm": 55, "550 nm": 55, "633 nm": 53, "650 nm": 52}, "permittivity_at_633_nm": {"ε1": 8.5, "ε2": 23}, "interband_ε2": {"0.5 eV": 8.8, "0.75 eV": 12, "1 eV": 14, "1.25 eV": 15, "1.5 eV": 17, "2 eV": 24, "3 eV": 14, "5 eV": 5.3}, "colour_CIELAB": {"L*": 79, "a*": -1, "b*": 0, "C*": 1}, "sunlight_absorbed_by_an_opaque_piece_percent": 46, "daylight_through_a_10_nm_film_percent": 19, "width_of_hyperbolic_range_eV": 0.0, "absorption_of_a_small_sphere_in_water_um2_per_um3": {"400 to 700 nm": 13, "700 to 1350 nm": 6.4}, "mean_interband_ε2_from_800_to_2500_nm": 13}, "ground_state": {"method": "r²SCAN", "program": "dft", "energy_above_hull_meV_per_atom": 170, "magnetic_order": "none"}, "notes_on_the_results": {"notes": ["The free electrons' plasma energy is 4.87 eV (5.2 across c and 4.2 along c). The plasmon is given for light polarised across c, where the crystal conducts best. That polarisation's ε₁ first rises through zero at 1.15 eV, but with an ε₂ of 9.2 that is too damped to count as a plasmon. The lowest zero that is sharp, or has little loss, is the plasmon at 9.04 eV.", "Up to 8 eV, the mean ε₂ of the transitions between bands has local peaks of 25 at 2.1 eV and 3.2 at 7.1 eV. For light polarised across c, the ε₂ of the transitions between bands is already over 1 at 0.3 eV, the lowest energy that is looked at, so no onset is given. A clear window, in which it stays under 1 just above the plasmon, is looked for only where the plasmon lies under 5 eV.", "At 633 nm, by axis, ε is 13 + 24i across c and −0.89 + 20i along c. Depending on the polarisation, it reflects 52% across c and 55% along c, a contrast of 3 points.", "Between 0.5 and 5 eV, a small sphere of it in water absorbs with its most prominent peak at 1.12 eV, where its cross-section for each volume is 9.5 μm² per μm³ and ε is −1.9 + 9.3i for the polarisation that absorbs most. By 5 eV that cross-section has risen further, to 104. The sphere's plasmon needs ε₁ near −3.5 and a small ε₂.", "From 3.98 eV to 4.50 eV, ε₁ is negative for one polarisation and positive for another, and that is the widest of several such stretches. But to count as hyperbolic it has to be larger in size than ε₂ in both, and no such range is 0.05 eV wide. Within that stretch it comes nearest at 4.32 eV, where ε is −5.4 + 8.8i across c and 1.2 + 7.8i along c.", "The remaining notes are on the crystal's structure and ground state.", "The crystal's relaxation moved far from the starting structure.", "Another structure of this formula, one built by analogy with a form of YPt₂, in space group Fd-3m, lies 63 meV per atom below the crystal."]}, "run_times": {"this_property": ["r²SCAN single point with independent-particle optics (3 atoms, 1,200 k-points, 59 bands, k·p interpolation between the k-points): 18 s on 4 vCPUs (AMD EPYC)."]}}